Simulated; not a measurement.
{"property": "capture of carriers at a defect's level", "host": "4H-SiC", "formula": "SiC", "space_group": "P6_3mc", "defect": "Be on a site of C", "symbol": "Be_C", "level": "(0/-1)", "lies_on": "the quasi-cubic site of C", "series": ["Capture at the levels of Be_C in 4H-SiC", "Capture at the (0/-1) level of Be_C in 4H-SiC, alone and with a neighbouring defect", "Capture at the (0/-1) level of defects on a site of C in 4H-SiC", "Capture at the (0/-1) level of Be on a group-IV site, in several hosts"], "method": "Every value is calculated by DFT, and not measured, in our plane-wave PAW DFT code. Each is under its method's name: the screened hybrid HSE06; DD-r²SCAN, which is r²SCAN with a share of 1/ε∞ = 0.151 of unscreened exact exchange; the middle-range hybrid HISS; or plain r²SCAN, whose gap is too narrow. The cell has 160 sites, on r²SCAN's lattice, with a shifted 2×2×2 k-mesh and smooth cutoffs centred on 390 eV (HSE06, DD-r²SCAN, HISS and r²SCAN). Each charge's start came from a search of many sites, shapes and spins in r²SCAN and HSE06. HSE06 relaxed those starts. To find two states that a downhill path joins, one charge's structure is then given the other charge and relaxed. Each method relaxed both states at those spins, and followed each along the line through the minima, with closed shells kept unpolarised. Lower electronic states were searched for at both minima's structures, and not at the other points. The points take a looser SCF tolerance than the default, which moved a test's energy by under 0.2 meV. Where the carrier leaves its orbital on the defect, the difference of the two curves is extended as a straight line. Levels have Kumagai and Oba's correction (Phys. Rev. B 89, 195205), and count from that method's own band edges. The ions beyond the cell are added, as a second vibration that a point charge displaces, to the relaxation energies, Huang–Rhys factors, light, barriers and cross-sections. Cross-sections follow Alkauskas, Yan and Van de Walle (Phys. Rev. B 90, 075202), on each method's anharmonic curves. All take HSE06's electron–phonon coupling with the bands within 26 meV of the edge, uncorrected for the cell's charge, and a point charge's Sommerfeld factor at HSE06's harmonic mean mass. That analysis is by our own code. There is no spin–orbit coupling, dispersion term, vibrational entropy or narrowing of the gap by vibrations.", "lab_check": {"result": "This kind missed most of the marks that were set before it was compared with measurements. Only its levels passed. The figures are HSE06's, mostly for Si, Ge and GaN, and no gate oxide or silicon nitride was checked.", "levels": "Passed in HSE06 and DD-r²SCAN, and missed in the other two. 55 of 57 were found, and missed by 0.13 eV on average (10% of the gap), and by up to 0.67. DD-r²SCAN's missed by 0.13, HISS's by 0.18 and r²SCAN's by 0.28. Differences within a host missed by 0.14 eV, which is 90% of their mean size, though those over 0.2 eV had the right sign in 93% of pairs. The only three in oxides (Ga₂O₃ and ZnO) were all about 0.4 eV too shallow (34 to 71% of their depth). HSE06's gaps of GaN and AlN are 8% too narrow, and the other hybrids' 5 to 16% too wide. Oxides' gaps may be further off.", "relaxation_energies": "Missed. 20 were too large by 0.17 eV on average (53% of the measured mean), as an offset and not a factor, and the other hybrids' were larger still. In GaN about 0.07 eV of that comes from how the measured ones are defined. Changes within a host were good to 28%, and those over 0.1 eV had the right sign in 96% of pairs. Ten phonon energies were 37% too low, largely as they leave out the ions beyond the cell.", "light": "Missed. All 16 energies were too low, by 0.45 eV on average (17%; DD-r²SCAN's missed by 12% and HISS's by 11%) and by up to 1.3 in ZnO, though changes over 0.2 eV within a host all had the right sign. Ten widths in GaN were within 11% on average, but their order was unreliable.", "cross_sections": "Missed badly. 30 of 44 got a value. The 16 that release under three times their relaxation energy were off by a median factor of 10, and by up to 10⁵. The other 14 were off by a median factor of about 6,000, and by up to 10¹⁰ or more, nearly all too low, as were all 7 at attractive centres.", "barriers": "Missed. The cross-sections' own had a value for only 11, which missed by 0.02 eV on average, or as much as their size. Of the 16 classical barriers on the curves, 8 were under 0.1 eV, and the rest were 0.12 to 2.3 eV. So a high barrier or a small cross-section here doesn't show that the real capture is slow."}, "known_error": "A random sample, of 69 levels of 25 defects, was repeated in HSE06 in a cell about twice as large, at one k-point. In gaps over 2 eV the levels moved by 0.3% of the gap on average, the relaxation energies by 1.5% of their mean and the barriers by 5% of theirs. In narrower gaps those were 1.3%, 7% and 27%, the last mostly in a few cases. Cross-sections typically moved under twofold, but at worst by over 10⁵ (in Ge). By the later, fuller set of those repeats, about one in nine distances between the minima, and one in seven Huang–Rhys factors, moved by 10% or more. Searching 26 crossings in all coordinates changed their barriers by about 20% of their mean, and lowered 5 by over 0.1 eV. In a small cell, VASP's HSE06 repeated 172 sums of the two relaxation energies to 0.3% of their mean in the wider gaps, and to 0.5% in the narrower. In one more it ended in another electronic state, and was 55% higher. A barrier that rests on an extended curve is rough. Searching 47 defects again, with three times the random moves, found a state that was over 0.1 eV lower at 5 of their 154 stable charges (3%), all in oxides.", "definitions": "Q is the mass-weighted distance along the straight line from the higher charge's minimum (x = 0) to the lower's (x = 1). A charge's relaxation energy is its energy at the other's structure above its own minimum. Its phonon energy is from the cell's curvature along Q about that minimum, and its Huang–Rhys factor counts the phonons in its relaxation. A barrier on the curves is the least classical energy at which the two states meet, with the carrier at its band's edge. Tunnelling or a crossing off the line can make a real activation energy far lower, and a repulsive centre's field adds to it. Marcus's is (released − λ)²/4λ, for the mean relaxation energy λ, where the two are within twofold. A capture is inverted if it releases more than the final charge's relaxation energy. Light's energies are vertical ones, between the level and that band's edge. They're given where they lie in the gap and both charges keep the carrier on the defect, and don't show that it glows. A width is at half height, for a Gaussian. It takes one vibration along the line for all those in the cell, and so is narrower than they would give wherever soft and stiff ones both take part. A cross-section is for direct capture by many phonons alone, into one final structure, and is the coefficient over √(3kT/m), with the density-of-states mass. It leaves out capture through excited or hydrogen-like states, other vibrations, Auger capture and light, so a real one can be far larger. The carrier is taken to be in its band, though many oxides trap holes by themselves. A host's atom between the sites, with an empty site beside it, has sometimes just swung aside by about 1 Å, with its bonds whole. A small v is a vacancy.", "notes_with_values_in_HSE06_unless_they_name_another_method": ["Some of these results are doubtful; see the notes after them."], "band_gap_eV": {"HSE06": 3.14, "DD-r²SCAN": 3.5, "HISS": 3.68, "r²SCAN": 2.61}, "level_above_valence_band_eV": {"HSE06": 1.65, "DD-r²SCAN": 1.82, "HISS": 1.97, "r²SCAN": 1.31}, "distance_between_the_minima_u½Å": {"HSE06": 1.0, "DD-r²SCAN": 1.08, "HISS": 0.96, "r²SCAN": 1.05}, "longest_move_of_an_atom_Å": {"HSE06": 0.09, "DD-r²SCAN": 0.09, "HISS": 0.08, "r²SCAN": 0.09}, "part_of_each_relaxation_energy_from_ions_beyond_the_cell_eV": 0.09, "states": [{"charge": 0, "net_spin_μB": 2, "structure_in_HSE06": "One Be lies on a 4-fold site of C, with 4 Si at 2.01 to 2.08 Å.", "relaxation_energy_eV": {"HSE06": 0.43, "DD-r²SCAN": 0.45, "HISS": 0.47, "r²SCAN": 0.41}, "phonon_energy_meV": {"HSE06": 53, "DD-r²SCAN": 51, "HISS": 58, "r²SCAN": 50}, "Huang_Rhys_factor": {"HSE06": 7.1, "DD-r²SCAN": 7.8, "HISS": 7.3, "r²SCAN": 7.2}}, {"charge": -1, "net_spin_μB": 1, "structure_in_HSE06": "One Be lies on a 4-fold site of C, with 4 Si at 1.97 to 2.03 Å.", "relaxation_energy_eV": {"HSE06": 0.44, "DD-r²SCAN": 0.44, "HISS": 0.48, "r²SCAN": 0.41}, "phonon_energy_meV": {"HSE06": 55, "DD-r²SCAN": 51, "HISS": 61, "r²SCAN": 49}, "Huang_Rhys_factor": {"HSE06": 7.1, "DD-r²SCAN": 7.7, "HISS": 7.2, "r²SCAN": 7.1}}], "electron_capture": {"reaction": "Be_C(0) + e⁻ → Be_C(-1)", "centre": "neutral", "energy_released_eV": {"HSE06": 1.49, "DD-r²SCAN": 1.68, "HISS": 1.71, "r²SCAN": 1.29}, "barrier_rests_on_an_extended_curve_in": "HSE06, DD-r²SCAN, HISS and r²SCAN", "Marcus's_barrier_eV": {"HSE06": 0.64, "DD-r²SCAN": 0.85, "HISS": 0.79, "r²SCAN": 0.48}, "emitted_light_eV": {"HSE06": 1.05, "DD-r²SCAN": 1.24, "HISS": 1.23, "r²SCAN": 0.89}, "its_width_at_0_K_eV": {"DD-r²SCAN": 0.39, "HISS": 0.42, "r²SCAN": 0.38}, "absorbed_light_that_frees_the_carrier_eV": {"HSE06": 1.92, "DD-r²SCAN": 2.14, "HISS": 2.18, "r²SCAN": 1.7}, "doubts_on_the_cross_section": "In HSE06 the capture releases over three times its relaxation energy, where one vibration gives far too little, and other routes usually take over.", "direct_multiphonon_cross_section_at_300_K_cm²": {"HSE06": 2.7e-20, "DD-r²SCAN": 8.3e-22, "HISS": 2.5e-21, "r²SCAN": 1.4e-19}, "its_range_among_the_hybrids_in_decades": 1.5, "in_HSE06": {"coupling_eV_per_u½Å": 0.012, "coupling_taken_at": "Be_C(-1)", "Sommerfeld_factor_at_300_K": 1.0, "coefficient_at_300_K_cm³_per_s": 5.3e-13, "cross_section_cm²": {"150 K": 1.7e-20, "450 K": 6.5e-20}, "its_activation_energy_near_300_K_eV": 0.04}}, "hole_capture": {"reaction": "Be_C(-1) + h⁺ → Be_C(0)", "centre": "attractive", "energy_released_eV": {"HSE06": 1.65, "DD-r²SCAN": 1.82, "HISS": 1.97, "r²SCAN": 1.31}, "barrier_rests_on_an_extended_curve_in": "HSE06, DD-r²SCAN, HISS and r²SCAN", "Marcus's_barrier_eV": {"HSE06": 0.86, "DD-r²SCAN": 1.05, "HISS": 1.17, "r²SCAN": 0.5}, "emitted_light_eV": {"HSE06": 1.23, "DD-r²SCAN": 1.37, "HISS": 1.5, "r²SCAN": 0.9}, "its_width_at_0_K_eV": {"HSE06": 0.39, "DD-r²SCAN": 0.39, "HISS": 0.42, "r²SCAN": 0.38}, "absorbed_light_that_frees_the_carrier_eV": {"HSE06": 2.09, "DD-r²SCAN": 2.26, "HISS": 2.45, "r²SCAN": 1.72}, "doubts_on_the_cross_section": "In HSE06 the capture releases over three times its relaxation energy, where one vibration gives far too little, and other routes usually take over. An attractive centre often captures much faster through its hydrogen-like states.", "direct_multiphonon_cross_section_at_300_K_cm²": {"HSE06": 2.2e-19, "DD-r²SCAN": 2.3e-20, "HISS": 6.5e-21, "r²SCAN": 2.2e-17}, "its_range_among_the_hybrids_in_decades": 1.5, "in_HSE06": {"coupling_eV_per_u½Å": 0.07, "coupling_taken_at": "Be_C(-1)", "Sommerfeld_factor_at_300_K": 13.0, "coefficient_at_300_K_cm³_per_s": 2e-12, "cross_section_cm²": {"150 K": 1.8e-19, "450 K": 5.1e-19}, "its_activation_energy_near_300_K_eV": 0.04}}, "agreement_between_methods": {"the_level_lies": {"in the gap's upper half": "HSE06, DD-r²SCAN, HISS and r²SCAN"}, "the_lower_barrier_on_the_curves_is": {"the electron's": "HSE06, DD-r²SCAN and HISS", "neither, within 0.05 eV or both too high": "r²SCAN"}, "the_electron's_capture_is": {"inverted": "HSE06, DD-r²SCAN, HISS and r²SCAN"}, "the_hole's_capture_is": {"inverted": "HSE06, DD-r²SCAN, HISS and r²SCAN"}, "range_of_λ_among_the_hybrids_as_percent_of_its_mean": 10}, "atoms_in_HSE06": {"orbital_that_takes_the_carrier": "By Löwdin's projections at x = 0.5 and one k-point, which can make like atoms differ, it has 36% on Si4 (mostly p), 13% on Si1 (mostly p) and 8% on Be1 (mostly p), and 5% on the half of the atoms that is furthest from the defect.", "bonds_and_near_distances_that_change_most_Å_from_0_to_-1": ["Si4–Be1 2.077 → 1.971", "Si1–Be1 2.010 → 1.974", "Si4–C2 1.867 → 1.902", "Si4–C4 1.866 → 1.900", "C1–Si1 1.872 → 1.902", "C3–Si1 1.868 → 1.897"], "columns": "atom | place at x = 0, in Å from the defect's middle | move to x = 1, in Å | moments at x = 0 and 1, in μB | Bader charges likewise", "nearest_atoms": ["Be1 | 0.00 0.00 0.00 | -0.07 -0.04 0.01 | 0.36 0.17 | 1.29 1.32", "Si1 | -0.10 -0.03 -2.01 | 0.06 0.04 0.05 | 0.14 0.04 | 1.63 1.52", "Si2 | 1.64 -0.92 0.78 | -0.03 0.05 -0.04 | 0.21 0.17 | 1.74 1.73", "Si3 | 0.01 1.91 0.77 | 0.02 -0.06 -0.04 | 0.23 0.20 | 1.80 1.80", "Si4 | -1.71 -0.97 0.69 | 0.03 0.02 0.03 | 0.26 0.04 | 1.88 1.49", "C1 | -0.04 -1.83 -2.54 | 0.01 0.02 0.01 | 0.01 0.01 | -2.86 -2.85", "C2 | -1.59 -2.71 0.03 | -0.02 -0.02 0.01 | 0.04 0.01 | -2.85 -2.87", "C3 | -1.62 0.90 -2.54 | 0.02 0.00 0.01 | 0.01 0.01 | -2.87 -2.86", "C4 | -3.16 0.00 0.03 | -0.03 -0.01 0.01 | 0.04 0.01 | -2.85 -2.87"]}, "curves_in_HSE06": {"columns": "x | Q in u½Å | the cell's energy in eV above its own minimum, of Be_C(0) | of Be_C(-1). Brackets mark a point that the curve leaves out, as one charge's electrons are changing their state there or before it, and a dash one that wasn't obtained.", "points": ["-2.86 | -2.87 | 2.583 | –", "-2.07 | -2.08 | 1.391 | –", "-1.34 | -1.35 | 0.595 | –", "-0.64 | -0.65 | 0.138 | (0.652)", "0.00 | 0.00 | 0.000 | (0.348)", "0.25 | 0.25 | 0.021 | 0.199", "0.50 | 0.50 | 0.084 | 0.089", "0.75 | 0.75 | 0.190 | 0.022", "1.00 | 1.00 | 0.339 | 0.000", "1.62 | 1.63 | (0.658) | 0.145", "2.26 | 2.27 | – | 0.608", "2.90 | 2.91 | – | 1.409", "3.56 | 3.57 | – | 2.610"]}, "host_crystal": {"primitive_cell_Å": ["3.0779 0.0000 0.0000", "-1.5390 2.6655 0.0000", "0.0000 0.0000 10.0772"], "supercell_matrix": [[0, 4, 0], [2, -1, -1], [-5, -2, 0]], "nearest_image_Å": 12.3, "means_over_directions_in_r²SCAN": {"optical_permittivity": 6.64, "static_permittivity": 10.0, "mean_longitudinal_optical_phonon_meV": 121}, "masses_of_one_band_and_valley_in_HSE06": {"electron": {"density_of_states": 0.35, "harmonic_mean": 0.34}, "hole": {"density_of_states": 1.6, "harmonic_mean": 0.68}}}, "notes_on_the_results": {"notes_with_values_in_HSE06_unless_they_name_another_method": ["The search for starts, in HSE06 or r²SCAN, met a state a little under its own lowest Be_C(0), at this charge or another, in which the host had rearranged further or another defect had formed. That state wasn't taken as a start.", "In the search for starts Be_C(0) had another spin within 0.1 eV, so its spin is undecided.", "In HSE06 the carrier changes its orbital on the defect between the minima. The curves keep to one orbital, so barriers beyond that change are less sure."]}, "run_times": ["HSE06 relaxation and search for lower electronic states in our DFT code, 3 runs (160 atoms): 28 to 58 s each on one H200.", "HSE06 in our DFT code: both charges' relaxations, the points of both curves, and the searches for lower electronic states (160 atoms): 217 s on one H200.", "HSE06 relaxation of the perfect supercell, and band edges in the primitive cell, in our DFT code (160 atoms): 12 s on one H200.", "HSE06 electron–phonon couplings with the band edges in our DFT code (160 atoms): 61 s on one H200.", "DD-r²SCAN in our DFT code: both charges' relaxations, the points of both curves, and the searches for lower electronic states (160 atoms): 306 s on one H100.", "DD-r²SCAN relaxation of the perfect supercell, and band edges in the primitive cell, in our DFT code (160 atoms): 15 s on one H100.", "HISS in our DFT code: both charges' relaxations, the points of both curves, and the searches for lower electronic states (160 atoms): 283 s on one H200.", "HISS relaxation of the perfect supercell, and band edges in the primitive cell, in our DFT code (160 atoms): 33 s on one H200.", "r²SCAN in our DFT code: both charges' relaxations, the points of both curves, and the searches for lower electronic states (160 atoms): 852 s on 32 vCPUs (AMD EPYC).", "r²SCAN relaxation of the perfect supercell, and band edges in the primitive cell, in our DFT code (160 atoms): 17 s on 32 vCPUs (AMD EPYC)."]}